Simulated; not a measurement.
{"formula": "Y3RhPd2Sn3", "space_group": "P-62m", "property": "Bader charges", "method": {"name": "r²SCAN, with Bader's analysis of the density", "program": "our DFT code", "known_error": "In our tests on over 100 crystals, our DFT code's and VASP's mean charges of an element differed by 0.01 e in the median, and by about 0.3 e at most, in perchlorates, where our DFT code's match a calculation with all the electrons."}, "notes": ["A Bader charge is not an oxidation state: in a salt it's usually smaller, and in an alloy it also counts how the atoms share the space.", "Our own script averages the atoms' charges, and gives any maximum of the density on a bond between two like atoms of a non-metal or metalloid to those atoms.", "Electrons between the atoms, as in an electride, count as an atom's unless the density has a maximum there.", "The values leave out spin–orbit coupling."], "structure": {"cell": {"a": 7.63, "c": 3.819}, "sites": [["Y", "3f", 0.4016, 0, 0], ["Rh", "1a", 0, 0, 0], ["Pd", "2d", "1/3", "2/3", 0.5], ["Sn", "3g", 0.7407, 0, 0.5]], "relaxed_in": "r²SCAN", "starting_structure": "a calculated one from the Open Quantum Materials Database"}, "values": {"mean_charges_e": {"Y": 1.69, "Rh": -1.2, "Pd": -1.46, "Sn": -0.32}, "mean_basin_volumes_Å3": {"Y": 15.5, "Rh": 21.3, "Pd": 25.6, "Sn": 24.5}}, "ground_state": {"method": "r²SCAN", "program": "our DFT code", "energy_above_hull_meV_per_atom": 0, "magnetic_order": "none"}, "run_times": {"this_property": ["Our DFT code, r²SCAN single point with Bader charges (9 atoms, 637 k-points): 33 s on 4 vCPUs (AMD EPYC)."]}}